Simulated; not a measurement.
{"title": "Cl₂ breaking the Si–Si back bond of (*Ge)(*GeCl)(*Si)SiCl, on Si₀.₅Ge₀.₅(100)-(2×1), with one Cl on each dimer atom", "sort": "cleavage of a back bond", "process": "chemical etching, by neutral molecules or atoms in a vacuum, with no ions, light or solvent", "equation": "(*Ge)(*GeCl)(*Si)SiCl + Cl₂(g) → (*Ge)(*GeCl)SiCl₂ + *SiCl", "notation": "A star marks an atom that is bound to the rest of the solid, a dot a dangling bond, and (g) one molecule or atom in the gas.", "surface": "Si₀.₅Ge₀.₅(100)-(2×1), with one Cl on each dimer atom.", "molecules": ["Cl₂, chlorine"], "series": [{"series": "A molecule breaks one of a surface atom's bonds (the proton's relay: none; the surface: Si₀.₅Ge₀.₅(100)-(2×1), with one Cl on each dimer atom; the site: 1; the bond: to *Si (a back bond); the atom's end groups: Cl; the atom's bonds to the solid: 3)", "what_changes": "the etchant", "here": "Cl₂"}, {"series": "A molecule breaks one of a surface atom's bonds (the etchant: Cl₂; the proton's relay: none; the surface: Si₀.₅Ge₀.₅(100)-(2×1), with one Cl on each dimer atom; the site: 1; the atom's end groups: Cl; the atom's bonds to the solid: 3; the kind of bond: one to the solid)", "what_changes": "the bond", "here": "to *Si (a back bond)"}, {"series": "A molecule breaks one of a surface atom's bonds (the etchant: Cl₂; the proton's relay: none; the atom's end groups: Cl; the atom's bonds to the solid: 3; the kind of bond: one to the solid)", "what_changes": "the surface and its site, and where an atom has unlike bonds the one that breaks", "here": "Si₀.₅Ge₀.₅(100)-(2×1), with one Cl on each dimer atom; site 1; (*Ge)(*GeCl)(*Si)SiCl; bond to *Si (a back bond)"}, {"series": "A molecule breaks one of a surface atom's bonds (the etchant: Cl₂; the proton's relay: none; the surface: Si₀.₅Ge₀.₅(100)-(2×1), with one Cl on each dimer atom; the site: 1; the atom's end groups at first: Cl; the kind of bond: one to the solid; the earlier steps' gas: Cl₂)", "what_changes": "the number of earlier steps on that atom, and where an atom has unlike bonds the one that breaks", "here": "0, (*Ge)(*GeCl)(*Si)SiCl, bond to *Si (a back bond)"}, {"series": "A molecule breaks one of a surface atom's bonds (the etchant: X₂; the proton's relay: none; the surface: Si₀.₅Ge₀.₅(100)-(2×1), with one X on each dimer atom; the site: atom 49, (*Ge)(*GeX)(*Si)SiX; the bond: to *Si (a back bond); the atom's end groups: X; the atom's bonds to the solid: 3)", "what_changes": "the halogen X", "here": "Cl"}], "method": {"slab": "The slab was cut from the bulk crystal, with 7 atomic layers and an H-capped back. The lowest 2 layers and their H are held. For this record DFT relaxed all but the 32 held atoms of the slab's 80 (Ge₂₈Si₂₈H₁₆Cl₈), in a periodic cell of 11.07 by 11.07 Å at 90° (1.22 nm²) that is 27.5 Å high.", "dft": "Plane-wave PAW DFT, with a cutoff of 510 eV (around which the plane waves fade out), a 2×2 mesh of k-points shifted from Γ by 0.5 and 0.5 of a step, Gaussian smearing of 0.01 eV and a dipole correction. Each gas is one molecule in a box, at the same cutoff. Structures were converged on r²SCAN+rVV10's own forces, to 0.03 eV/Å unless a doubt says otherwise, by our optimiser, in which a learned potential only chooses the next point. Each energy is then a single point with a search for lower electronic states, magnetic ones included. The values in HSE06-D3(BJ), rev-vdW-DF2, RPBE and ωB97M-V are such single points on r²SCAN+rVV10's structures, and not those methods' own minima or saddles. RPBE has no dispersion term, so can put a state that dispersion binds, as it does a large adsorbed molecule, far too high.", "search": "Paths were searched with the potential PET-MAD (PET-MAD-S 1.6, learned from r²SCAN without spin), with D3(BJ) added. From 1 choice of reacting atoms it relaxed 97 poses with the bonds half made, tried to climb from 6 of them to saddles, and drove the bonds from 26 other starts, and found 12 paths, repeats included. 3 of the lowest paths were then tried in DFT. A path, or another reaction altogether, may exist. Beside those counts, a second search from 23 new starts, with another learned potential, offered DFT no further path. Paths that begin after some other reaction were refused. That was so for 4 of the first search's tries, so another reaction may come first. Products with no other broken bond were also sought from every side of the bond. A further try sought open lines along which to lead the etchant to the bond, but none looked promising in PET-MAD, so DFT followed none.", "zero_point_terms": "They are harmonic, from the vibrations of 10 atoms at and around the reacting bonds, with all the others held.", "warnings": "The optimiser's points go through the program's interface for dynamics, which can warn of a trajectory's energy whenever the search jumps to an unrelated structure. A real change of electronic state at a given structure shows against its single point, and is then listed as a doubt."}, "known_errors": ["Where 17 saddles from the same search were set against experiments, mostly for small molecules on silicon and metals, r²SCAN+rVV10's energy from the gas was off by 0.38 eV on average (70% of their mean size), and too low in 16. Against seven measured activation energies of eliminations from silanes, halodisilanes and germanes in the gas, r²SCAN+rVV10 with zero-point terms was off by 0.18 eV on average (8%), and missed our mark on the changes between like reactions (0.28 eV off, or about 100% of their mean size). On those molecules ωB97M-V (7%) and CCSD(T) (5%) met our marks. The highest step of one atom's removal didn't predict the measured activation energies of eight whole etches of Si and SiO₂, and missed our mark. Three of those, all by halogens or their atoms, had a stage for which no path to a stable product was found, and the other five were off by 0.8 eV on average (about 80%).", "In a random 44 steps with a whole barrier, a harder search from another seed moved that by a mean 0.04 eV (3%), and lowered no highest saddle by over 0.05 eV, but in two it found only a barrier 0.3 or 0.5 eV (5 or 48%) higher. Of eight with a partial or stray path, it lowered one by 1.05 eV (75% of those barriers' mean). Of 11 with no barrier, it gave a saddle in one. ", "Energies are electronic ones, extrapolated to no smearing, with no zero-point, thermal or entropy terms and no spin–orbit coupling. They hold for this slab and coverage, and the slab's size wasn't varied for this case."], "doubts": ["In this step both of the molecule's halves form new bonds. A step in which one atom is taken and the rest escapes as a radical wasn't searched, and may be easier.", "The alloy is one random arrangement, with each layer half Ge and every dimer Si–Ge, whereas Ge gathers at a real face."], "reacting_bonds": {"mechanism_searched": "The reacting Si atom gains Cl, and the Si atom from which it parts gains Cl.", "where_the_product's_search_began": "directly", "bonds_to_form": ["Si49–Cl81", "Si42–Cl82"], "bonds_to_break": ["Cl81–Cl82", "Si49–Si42"]}, "outcome": "No path for this step was found, so the barrier is unknown. The search ended thus: “The search hadn't ended after 540 DFT calculations.” The product is the lowest that a separate search with the potential found, relaxed by DFT.", "values": [{"quantity": "barrier", "definition": "No path was found.", "eV": null}, {"quantity": "adsorption energy", "definition": "The energy of the adsorbed complex less that of the reactants apart. It's negative where the gas binds, before it reacts. Only places near the reacting sites were searched.", "eV": {"r²SCAN+rVV10": -0.21, "HSE06-D3(BJ)": -0.21, "rev-vdW-DF2": -0.19, "RPBE": 0.12, "ωB97M-V": -0.19}, "agreement": "The slab's 4 methods with dispersion agree on the sign, and span 0.02 eV, or 10% of r²SCAN+rVV10's value. RPBE, without dispersion, has the opposite sign to r²SCAN+rVV10.", "zero_point_term_to_add_eV": {"r²SCAN+rVV10": 0.01}}, {"quantity": "reaction energy", "definition": "The energy of the surface after the step less that of the reactants apart. It's negative where the step releases energy.", "eV": {"r²SCAN+rVV10": -1.87, "HSE06-D3(BJ)": -1.73, "rev-vdW-DF2": -1.7, "RPBE": -0.43, "ωB97M-V": -1.97}, "agreement": "The slab's 4 methods with dispersion agree on the sign, and span 0.27 eV, or 14% of r²SCAN+rVV10's value. RPBE, without dispersion, has the same sign as r²SCAN+rVV10.", "zero_point_term_to_add_eV": {"r²SCAN+rVV10": 0.04}}], "states": {"about": "All of these are r²SCAN+rVV10's, unless a key names another method. An atom's number is its place in the cell, and a bonded neighbour is any atom within about 1.3 times the sum of the covalent radii, which at a saddle can be a mere contact. Energies count from the surface before the step, with any arriving gas far away. Bader's charges are left out where their basins were doubtful, and on a slab with covalent bonds between like atoms, where their signs can mislead. Löwdin's are on another scale, and are too positive by the electrons that their orbitals miss, as their mean shows. A slab's gap and edges are those of the whole thin slab at its k-points, surface states and underside included, so they aren't the material's own. Those points omit Γ, so they can overstate even the slab's gap, and serve only to compare states. Where a molecule has no bound empty level, its LUMO is a state of its box. The dipole is the whole cell's, and is positive where its positive end is on top.", "in_order": [{"state": "the surface before the step", "is": "a minimum", "lengths_Å": {"Si49–Si42": 2.36}, "bonded_neighbours_Å": {"Si42": "Si49 2.36, Si37 2.37, Si34 2.38, Ge50 2.41", "Si49": "Cl73 2.05, Si42 2.36, Ge41 2.39, Ge52 2.47"}, "loewdin_charges_e": {"Si42": 0.01, "Si49": 0.42, "mean of all atoms": 0.04}, "gap_eV": {"r²SCAN+rVV10": 1.48, "HSE06-D3(BJ)": 1.89}, "band_edges_from_the_vacuum_eV": {"r²SCAN+rVV10": {"highest_filled": -6.31, "lowest_empty": -4.83}, "HSE06-D3(BJ)": {"highest_filled": -6.61, "lowest_empty": -4.71}}, "dipole_e_Å": -0.9}, {"state": "the arriving gas", "is": "a molecule of Cl₂", "lengths_Å": {"Cl81–Cl82": 1.99}, "bonded_neighbours_Å": {"Cl81": "Cl82 1.99", "Cl82": "Cl81 1.99"}, "loewdin_charges_e": {"Cl81": 0.05, "Cl82": 0.05, "mean of all atoms": 0.05}, "homo_lumo_gap_eV": {"r²SCAN+rVV10": 3.47, "HSE06-D3(BJ)": 4.75}}, {"state": "the adsorbed complex", "is": "a minimum off the path, the lowest that was found with the gas whole, which may lie at another site", "energy_eV": -0.21, "lengths_Å": {"Cl81–Cl82": 2.0, "Cl81–Cl76": 3.09, "Cl81–Cl75": 3.63}, "bonded_neighbours_Å": {"Cl75": "Si51 2.04", "Cl76": "Ge52 2.17", "Cl81": "Cl82 2.00", "Cl82": "Cl81 2.00"}, "loewdin_charges_e": {"Cl75": -0.16, "Cl76": -0.21, "Cl81": 0.04, "Cl82": 0.02, "mean of all atoms": 0.04}, "gap_eV": {"r²SCAN+rVV10": 1.48, "HSE06-D3(BJ)": 1.89}, "dipole_e_Å": -0.97}, {"state": "the surface after the step", "is": "a minimum", "energy_eV": -1.87, "lengths_Å": {"Si49–Cl81": 2.06, "Si42–Cl82": 2.11, "Cl81–Cl82": 3.09, "Si49–Si42": 3.95}, "bonded_neighbours_Å": {"Si42": "Cl82 2.11, Si34 2.33, Si37 2.42, Ge50 2.41", "Si49": "Cl73 2.05, Cl81 2.06, Ge52 2.39, Ge41 2.57", "Cl81": "Si49 2.06", "Cl82": "Si42 2.11"}, "loewdin_charges_e": {"Si42": 0.32, "Si49": 0.67, "Cl81": -0.17, "Cl82": -0.17, "mean of all atoms": 0.04}, "gap_eV": {"r²SCAN+rVV10": 1.58, "HSE06-D3(BJ)": 2.01}, "band_edges_from_the_vacuum_eV": {"r²SCAN+rVV10": {"highest_filled": -6.29, "lowest_empty": -4.7}, "HSE06-D3(BJ)": {"highest_filled": -6.58, "lowest_empty": -4.57}}, "dipole_e_Å": -0.88}]}, "structures": {"about": "Positions in Å of the reacting groups and the atoms that hold them, with the vacuum along +z. The minima and saddles are r²SCAN+rVV10's. The slab is periodic in its plane, so two bonded atoms may be printed a cell apart.", "the surface before the step": "Si34 5.54 8.31 12.63; Si37 8.28 5.54 12.37; Ge41 4.22 4.10 13.93; Si42 6.97 6.85 13.85; Si49 6.04 5.09 15.12; Ge50 8.81 7.78 15.09; Ge52 7.76 3.32 15.13; Cl73 5.55 5.62 17.04", "the surface after the step": "Si34 5.57 8.46 12.42; Si37 8.14 5.53 12.48; Ge41 4.36 3.99 14.23; Si42 6.94 7.17 13.79; Si49 6.13 4.06 16.09; Ge50 8.85 7.85 15.10; Ge52 8.01 2.91 15.18; Cl73 5.44 2.77 17.53; Cl81 6.97 5.53 17.26; Cl82 5.29 6.95 15.10"}, "run_times": ["search for the step's paths with the learned potential PET-MAD and D3(BJ), 2 runs (82 atoms): 2,221 to 6,479 s each on 16 vCPUs (AMD EPYC).", "starts for a second search with the learned potential PET-MAD and D3(BJ), 2 runs (82 atoms): 290 to 296 s each on 8 vCPUs (AMD EPYC).", "searches for saddles and their ends with a learned potential, and not DFT, 2 runs (82 atoms): 49 to 205 s each on one shared H100.", "r²SCAN+rVV10 relaxation, with the learned potential PET-MAD choosing the steps, 9 runs (80 to 82 atoms): 41 to 789 s each on 16 vCPUs (AMD EPYC, AMD EPYC 9755, Intel Xeon, Intel Xeon 6975P-C).", "r²SCAN+rVV10 single point, with a search for lower electronic states, 12 runs (80 to 82 atoms): 96 to 275 s each on 16 vCPUs (AMD EPYC, AMD EPYC 9755, Intel Xeon).", "r²SCAN+rVV10 relaxation of a molecule in the DFT code, with the learned potential PET-MAD choosing the steps (2 atoms): 10 s on 8 vCPUs (AMD EPYC).", "r²SCAN+rVV10 single point of a molecule in the DFT code, with a search for lower electronic states (2 atoms): 13 s on 8 vCPUs (AMD EPYC).", "r²SCAN+rVV10 search for saddles and their ends in the DFT code, with the learned potential PET-MAD choosing the steps, 2 runs (82 atoms): 3,641 to 15,252 s each on 16 vCPUs (Intel Xeon, Intel Xeon 6975P-C).", "search for the lowest product with the learned potential PET-MAD and D3(BJ) (82 atoms): 166 s on 16 vCPUs (Intel Xeon).", "rev-vdW-DF2 single point of a molecule in the DFT code, with a search for lower electronic states (2 atoms): 9 s on 8 vCPUs (AMD EPYC).", "RPBE single point of a molecule in the DFT code, with a search for lower electronic states (2 atoms): 5 s on 8 vCPUs (AMD EPYC).", "HSE06-D3(BJ) single point of a molecule in the DFT code, with a search for lower electronic states (2 atoms): 9 s on 8 vCPUs (AMD EPYC).", "ωB97M-V single point of a molecule in the DFT code, with a search for lower electronic states (2 atoms): 19 s on 8 vCPUs (AMD EPYC).", "rev-vdW-DF2 single point, with a search for lower electronic states, 3 runs (80 to 82 atoms): 70 to 136 s each on 16 vCPUs (AMD EPYC, AMD EPYC 9R45, Intel Xeon).", "RPBE single point, with a search for lower electronic states, 3 runs (80 to 82 atoms): 45 to 178 s each on 16 vCPUs (AMD EPYC, Intel Xeon).", "HSE06-D3(BJ) single point, with a search for lower electronic states (80 atoms): 18 s on one H200.", "ωB97M-V single point, with a search for lower electronic states (80 atoms): 41 s on one H200.", "HSE06-D3(BJ) single point, with a search for lower electronic states, 2 runs (82 atoms): 19 s each on one H100.", "ωB97M-V single point, with a search for lower electronic states (82 atoms): 2,756 s on 16 vCPUs (Intel Xeon).", "r²SCAN+rVV10 force constants by finite differences in the DFT code, 7 runs (80 to 82 atoms): 395 to 879 s each on 16 vCPUs (AMD EPYC, Intel Xeon).", "r²SCAN+rVV10 force constants by finite differences in the DFT code (2 atoms): 23 s on 8 vCPUs (AMD EPYC).", "ωB97M-V single point, with a search for lower electronic states (82 atoms): 61 s on one H100.", "rev-vdW-DF2 single points on 3 structures in the DFT code, with a search for lower electronic states (82 atoms): 326 s on 16 vCPUs (Intel Xeon).", "RPBE single points on 3 structures in the DFT code, with a search for lower electronic states (82 atoms): 323 s on 16 vCPUs (Intel Xeon).", "HSE06-D3(BJ) single points on 3 structures in the DFT code, with a search for lower electronic states (82 atoms): 72 s on one H100.", "single points of a molecule or a capped cluster in HSE06-D3(BJ), ωB97M-V, r²SCAN+rVV10, in a triple-zeta basis, in the DFT code, 2 runs (2 to 23 atoms): 3 to 39 s each on 8 vCPUs (AMD EPYC).", "single points of a molecule or a capped cluster in HSE06-D3(BJ), ωB97M-V, r²SCAN+rVV10, in a triple-zeta basis, in the DFT code, 3 runs (25 atoms): 31 to 75 s each on 16 vCPUs (Intel Xeon, Intel Xeon 6975P-C).", "search for open lines to the bond with the learned potential PET-MAD and D3(BJ) (82 atoms): 332 s on 16 vCPUs (Intel Xeon).", "search for an intact product with the learned potential PET-MAD and D3(BJ) (82 atoms): 226 s on 16 vCPUs (Intel Xeon)."]}